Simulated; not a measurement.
{"formula": "NaI", "space_group": "Fm-3m", "property": "the electronic and static permittivities, Born charges and optical vibrations at Γ", "method": {"name": "the dielectric response, starting from the crystal as relaxed in revPBE+D3", "program": "our DFT code", "run_in": "revPBE+D3", "as_run": ["Our DFT code calculated the response to a field and the vibrations at Γ by perturbation theory in revPBE+D3, for the relaxed crystal."], "by_quantity": ["birefringence: revPBE+D3, of the electrons alone, at long wavelengths; in size", "refractive index: revPBE+D3, of the electrons alone, at long wavelengths"], "in_general": "Perturbation theory gives the electronic permittivity and, except in most magnets, the Born charges. Where it can't take the ground state's functional, another stands in. Harmonic vibrations give the ions' part. Against measurements, r²SCAN's electronic permittivity was typically 5% off (HSE06's 2%), at worst 31% high or 66% low, and the top frequency 3%. Across 120 crystals, r²SCAN's static permittivity was typically 4% off below 20, and 21% above. Our DFT code gives the electrons' response and force constants. A repeat uses VASP. Our own scripts take slopes where runs give only forces or Berry phases, impose symmetry and sum rules, find the modes, and apply Gonze and Lee's formulas."}, "notes": ["Our DFT code calculated the response to a field and the vibrations at Γ by perturbation theory in revPBE+D3, for the relaxed crystal."], "structure": {"cell": {"a": 6.339}, "sites": [["Na", "4a", 0, 0, 0], ["I", "4b", 0.5, 0.5, 0.5]], "relaxed_in": "revPBE+D3", "starting_structure": "a measured one from the Crystallography Open Database"}, "values": {"electronic_permittivity": 3.41, "static_permittivity": 6.4, "refractive_index": 1.848, "birefringence": 0, "lowest_optical_vibration_at_Γ_in_cm⁻¹": 135, "highest_vibration_at_Γ_without_the_longitudinal_shift_in_cm⁻¹": 135, "highest_vibration_at_Γ_with_the_longitudinal_shift_in_cm⁻¹": 185}, "notes_on_the_results": {"notes": ["Electronic permittivity ε∞, with the ions held: 3.41. Well below the gap and above the vibrations, the mean gives a refractive index of 1.848.", "Born charges in e, as means over directions: Na +1.17, I −1.17.", "Static permittivity, with the ions free and the cell held: 6.39. The ions' part comes from the vibration at 135 cm⁻¹, whose kinetic energy is 85% Na and 15% I.", "Optical vibrations at Γ, without the longitudinal shift, in cm⁻¹: 135* (×3). Those marked * are infrared-active. With the field that a long polar wave brings, the highest frequency in any direction is 185 cm⁻¹."]}, "run_times": {"this_calculation": ["Our DFT code, revPBE+D3 DFPT Γ-point phonons, permittivity and Born charges with their ground state (2 atoms, 5×5×5 k-mesh, 6×6×6 k-mesh for the field's response in a reduced basis): 12 s on 4 vCPUs (Intel Xeon)."]}}